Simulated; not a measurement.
{"formula": "Rb3CeU2S6", "space_group": "C2/m", "property": "electric field gradients and quadrupole couplings", "method": {"name": "r²SCAN+rVV10", "program": "dft", "known_error": "In our tests on 74 crystals, none a known magnet or with a U, 83 quadrupole couplings lay typically 10% from the measured ones, but small ones can be far off, and in four salts with nearly degenerate d orbitals Fe's Mössbauer splittings were mostly 1.6 to 3 times too large."}, "notes": ["The gradients are for atoms at rest. Vzz is the tensor's principal value of largest size. A coupling is the size of eQVzz/h, for the isotope's tabulated quadrupole moment Q (Stone, IAEA, INDC(NDS)-0833, 2021). A site's number counts its element's sites in the structure's order.", "Spin–orbit coupling is left out, which can move the gradients at and beside Ce and U. In our tests it moved some heavy elements' by next to nothing, and Bi's in Bi₂Se₃ by over half.", "The gradients are those of the magnetic state, whose order, uneven filling of the orbitals or slight distortion can give a site a gradient or an asymmetry that the structure's symmetry forbids. Where it makes a site's atoms differ, the largest is given. An NQR line leaves out the hyperfine field of that order, which would split it.", "The remaining notes are on the crystal's structure and ground state.", "r²SCAN leaves the 4f electron of trivalent Ce at the Fermi level, which can make an insulator a metal. A partly filled 4f shell has several states in r²SCAN, and a calculation can end in one that is up to 0.1 eV per atom above the lowest.", "A partly filled 5f shell has several states in r²SCAN, and a calculation can end in one that is up to 0.1 eV per atom above the lowest, with another gap and another ranking of the magnetic orders.", "The ground state's moments on uranium are the spins alone, without the orbital moments that spin–orbit coupling brings. The real moments on uranium, and their order, may be quite different, or they may vanish.", "r²SCAN puts the filled 5f levels of uranium too high and the empty ones too low, so the real gap may be much wider than r²SCAN's.", "With spin–orbit coupling a gap in r²SCAN+rVV10 is usually too narrow, so it needn't be nearer the real one than the gap without.", "r²SCAN+rVV10 can choose the wrong magnetic order, or give one to a crystal that really has none."], "caution": "The crystal's structure or ground state is in some doubt; see the notes after the results.", "values": {"sites": {"Rb1": {"Vzz_1e21_V_per_m2": -5.59, "asymmetry": 0.02, "Vzz_axis": "at 42° to its shortest bond (to S)", "isotope": "87Rb", "quadrupole_coupling_size_MHz": 18.0, "highest_NQR_line_MHz": 9.02}, "Rb2": {"Vzz_1e21_V_per_m2": -5.55, "asymmetry": 0.02, "Vzz_axis": "at 45° to its shortest bond (to S)", "isotope": "87Rb", "quadrupole_coupling_size_MHz": 17.9, "highest_NQR_line_MHz": 8.95}, "Ce": {"Vzz_1e21_V_per_m2": null}, "U": {"Vzz_1e21_V_per_m2": null}, "S1": {"Vzz_1e21_V_per_m2": 0.25, "asymmetry": 0.67, "isotope": "33S", "quadrupole_coupling_size_MHz": 0.42, "highest_NQR_line_MHz": 0.225}, "S2": {"Vzz_1e21_V_per_m2": 0.27, "asymmetry": 0.49, "isotope": "33S", "quadrupole_coupling_size_MHz": 0.448, "highest_NQR_line_MHz": 0.233}}}, "structure": {"cell": {"a": 7.243, "b": 12.545, "c": 8.004, "beta": 107.56}, "sites": [["Rb", "2a", 0, 0, 0], ["Rb", "4g", 0, 0.335, 0], ["Ce", "2d", 0, 0.5, 0.5], ["U", "4h", 0, 0.1668, 0.5], ["S", "4i", 0.2277, 0, 0.6984], ["S", "8j", 0.2356, 0.3308, 0.6991]], "relaxed_in": "r²SCAN+rVV10", "starting_structure": "a calculated one from the Alexandria database"}, "ground_state": {"method": "r²SCAN+rVV10", "program": "dft", "energy_above_hull_meV_per_atom": 0, "magnetic_order": "ferromagnetic", "kind_of_order_is_decided_in_this_method": false}, "notes_on_the_results": {"notes": ["In 10²¹ V/m², Vzz comes out as +5.02 (asymmetry 0.03) at Ce and +11.9 (asymmetry 0.01) at U. That isn't given as a value, since the f shell may be partly filled, and this calculation can't be relied on for which of its orbitals are filled.", "The remaining notes are on the crystal's structure and ground state.", "The magnetic order is undecided, since an order that lay near or below parallel spins in rougher runs has no final run on this structure."]}, "run_times": {"this_property": ["r²SCAN+rVV10 single point with electric field gradients, with its SCF unconverged, 6 runs (24 atoms, 144 k-points, spin-polarised): 16 to 34 min each on 16 vCPUs (Intel Xeon), summing to 2.6 h.", "r²SCAN+rVV10 single point with electric field gradients, 3 runs (24 atoms, 144 k-points, spin-polarised): 23 to 36 min each on 32 vCPUs, summing to 89 min.", "Together these used 89 vCPU-hours."]}}